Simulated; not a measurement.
{"formula": "BaYPdTe3", "space_group": "Cmcm", "property": "relaxed structure and formation energy", "method": {"name": "r²SCAN+rVV10", "program": "dft"}, "notes": ["A learned potential took the relaxation's first steps, and DFT finished it. No distortion of lower symmetry was looked for, except any that an order of spins or orbitals brings, so the crystal may be unstable against one.", "The values with spin–orbit coupling rest on a further run, with no atom moved. All the others leave it out.", "The hull is built from a list of measured and predicted phases of these elements, in the same method. Most of those were relaxed by a learned potential and then loosely by DFT, which in a few left the potential's cell as it was.", "In our tests the cohesive energies of 22 transition metals missed by 0.4 eV per atom on average, and a compound carries its elements' errors in proportion.", "The states at the Fermi level are averaged over about 0.1 eV.", "A label such as Te1 counts that element's sites, in the structure's order.", "Our list of phases has no other structure of this formula, so none was compared."], "structure": {"cell": {"a": 4.357, "b": 15.013, "c": 11.252}, "sites": [["Ba", "4c", 0, 0.2472, 0.25], ["Y", "4a", 0, 0, 0], ["Pd", "4c", 0, 0.5292, 0.25], ["Te", "4c", 0, 0.9261, 0.25], ["Te", "8f", 0, 0.3603, 0.5561]], "relaxed_in": "r²SCAN+rVV10", "before_relaxation": {"source": "a calculated one from the Alexandria database", "space_group": "Cmcm", "cell": {"a": 4.373, "b": 15.329, "c": 11.314}, "sites": [["Ba", "4c", 0, 0.2452, 0.25], ["Y", "4a", 0, 0, 0], ["Pd", "4c", 0, 0.5287, 0.25], ["Te", "4c", 0, 0.9248, 0.25], ["Te", "8f", 0, 0.3618, 0.5559]]}}, "values": {"formation_energy_eV_per_atom": -1.461, "energy_above_hull_meV_per_atom": 57, "cohesive_energy_eV_per_atom": 4.55, "band_gap_eV": 0.0, "states_at_fermi_level_per_eV_per_atom": 0.53, "unenhanced_sommerfeld_coefficient_mJ_per_K2_per_mol_of_atoms": 1.25, "density_g_per_cm3": 6.46, "volume_Å3_per_atom": 30.67, "magnetic_order": "none", "formation_energy_with_spin_orbit_eV_per_atom": -1.456, "band_gap_with_spin_orbit_eV": 0.0, "states_at_fermi_level_with_spin_orbit_per_eV_per_atom": 0.54, "dimensions_of_bonding": 3, "is_polar": false, "nearest_neighbours_Å": {"Pd–Te": 2.67, "Y–Te": 3.02, "Ba–Te": 3.46}, "neighbours": {"Ba": "8 Te (2 at 3.46, 4 at 3.48 and 2 at 3.84 Å)", "Y": "6 Te (2 at 3.02 and 4 at 3.09 Å) and 4 Pd at 3.58 Å [YTe₆ octahedron, angles 87 to 93°]", "Pd": "4 Te (2 at 2.67 and 2 at 2.74 Å) and 4 Y at 3.58 Å [PdTe₄ tetrahedron]", "Te1": "2 Pd at 2.67 Å (109° apart), 2 Y at 3.02 Å and 2 Ba at 3.46 Å", "Te2": "1 Pd at 2.74 Å, 2 Y at 3.09 Å and 3 Ba (2 at 3.48 and 1 at 3.84 Å)"}, "shortest_distances_of_other_pairs_Å": {"Ba–Pd": 3.93}, "lowest_mixture_of_other_formulas": [{"formula": "BaY2Te4", "space_group": "Pnma", "share_of_atoms": 0.583, "formation_energy_eV_per_atom": -1.85, "structure_is_from": "the Materials Project"}, {"formula": "BaTe", "space_group": "Fm-3m", "share_of_atoms": 0.167, "formation_energy_eV_per_atom": -2.114, "structure_is_from": "the Materials Project"}, {"formula": "Pd3Te2", "space_group": "R32", "share_of_atoms": 0.132, "formation_energy_eV_per_atom": -0.389, "structure_is_from": "OQMD"}, {"formula": "Pd20Te7", "space_group": "R-3", "share_of_atoms": 0.118, "formation_energy_eV_per_atom": -0.297, "structure_is_from": "the Materials Project"}], "energy_above_that_mixture_meV_per_atom": 57}, "notes_on_the_results": {"notes": ["Through its 8 Te, Ba shares faces with 2 Ba, edges with 4 Ba, 6 Y and 3 Pd, and corners with 4 Y and 4 Pd. Through its 6 Te, Y shares edges with 6 Ba, 2 Y and 4 Pd, and corners with 4 Ba and 2 Y (Y–Te–Y 137°). Through its 4 Te, Pd shares edges with 3 Ba and 4 Y, and corners with 4 Ba and 2 Pd (Pd–Te–Pd 109°).", "The formation energy is relative to bcc Ba, hcp Y (ferromagnetic in r²SCAN+rVV10, unlike the real metal; the moments lower that metal by about 40 meV per Y atom), fcc Pd (ferromagnetic in r²SCAN+rVV10, unlike the real metal; the moments lower that metal by about 10 meV per Pd atom) and trigonal Te.", "No lower state came from starting with parallel or opposed spins."], "on_the_method": {"known_error": "On compounds with a large volume per atom in our tests, it missed measured formation enthalpies by 0.06 eV per atom and volumes by 1.7% on average. Its competing phases and elements may have used any of our builds. Put on one zero, their energies agreed within 0.13 meV per atom in nine of ten, but about one magnetic run in fifty ended in another state."}}, "run_times": {"relaxation_and_ground_state": ["The learned potential PET-MAD, first guess at the structure, which DFT may not use (12 atoms): 11 s on 4 vCPUs (AMD EPYC).", "r²SCAN+rVV10 single point, 2 runs (12 atoms): 24 s (96 k-points, light settings) and 30 s (24 k-points, spin-polarised) on 4 vCPUs (Intel Xeon).", "r²SCAN+rVV10 single point, 9 runs: from 7 s (12 atoms, 96 k-points, spin-polarised, light settings) to 56 s (24 atoms, 48 k-points, spin-polarised, light settings) on 16 vCPUs, summing to 3.6 min.", "r²SCAN+rVV10 relaxation (12 atoms, 120 k-points, 6 steps): 14 s on 16 vCPUs (Intel Xeon).", "r²SCAN+rVV10 single point with band energies (12 atoms, 144 k-points, bands at 140 k-points): 26 s on 16 vCPUs (Intel Xeon).", "r²SCAN+rVV10 single point with density of states (12 atoms, 81 k-points, 648-point k-mesh for the density of states): 14 s on 16 vCPUs (AMD EPYC).", "r²SCAN+rVV10+SOC single point with density of states (12 atoms, 81 k-points, 648-point k-mesh for the density of states): 68 s on 16 vCPUs (Intel Xeon).", "Together these used 94 vCPU-minutes."]}}